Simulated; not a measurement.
{"formula": "Zn3InGaO6", "space_group": "R3m", "property": "lattice thermal conductivity", "of": {"temperature_K": 300}, "method": {"name": "the phonons' Boltzmann equation with three-phonon, four-phonon and isotope scattering, and wave-like tunnelling between branches, on forces from r²SCAN", "program": "The DFT code, phono3py 4.13 and FourPhonon 1.3, with our own scripts for the force constants", "known_error": "In our test of r²SCAN near 300 K on 44 crystals that are bonded in three dimensions, it lay typically 13% above single crystals' measured values and 50% above polycrystals', and one in ten was off by a factor of 2."}, "notes": ["The crystal is taken as perfectly ordered, and any mixing of its elements on one kind of site, as in a solid solution, would usually lower the conductivity, and greatly if their masses differ widely.", "The conductivity is a mean over directions, for the perfect lattice as it is at 0 K, whether or not that survives to this temperature.", "The force constants were fitted to the forces in 128 randomly displaced supercells, with Born charges found by perturbation theory with r²SCAN.", "The strongest bonds set the cubic forces' share, which says little of a loosely held atom.", "The carriers' medians are weighted by the heat that each mode carries, and that of the free path needn't be the product of the other two. These medians follow whichever modes still carry the heat, so more scattering can raise them.", "Branches are counted from the lowest at each wavevector.", "The phonons' mesh has 867 wavevectors, and a listed mode's share of the heat is that of all its equivalent wavevectors together. The modes nearest Γ also stand for the longer waves that the mesh misses, so their shares, and those of the lowest frequencies, depend on the mesh.", "Tunnelling between branches is in the conductivity, and is left out of the shares of the heat and of the medians.", "The grains' walls are taken to scatter every phonon. The values by axis within one grain have the bulk crystal's tunnelling.", "An element's sites are numbered in the order in which the structure lists them.", "Wavevectors q are in the reciprocal axes of the conventional cell.", "The remaining notes are on the crystal's structure and ground state.", "The gap of an oxide of Zn, Cd, In or tetravalent Sn in r²SCAN is often half the real one."], "structure": {"cell": {"a": 3.288, "c": 41.393}, "sites": [["Zn", "3a", 0, 0, 0], ["Zn", "3a", 0, 0, 0.1243], ["Zn", "3a", 0, 0, 0.5197], ["In", "3a", 0, 0, 0.2599], ["Ga", "3a", 0, 0, 0.3955], ["O", "3a", 0, 0, 0.0624], ["O", "3a", 0, 0, 0.1719], ["O", "3a", 0, 0, 0.3481], ["O", "3a", 0, 0, 0.4431], ["O", "3a", 0, 0, 0.5671], ["O", "3a", 0, 0, 0.9528]], "relaxed_in": "r²SCAN", "starting_structure": "a calculated one from the Materials Project"}, "values": {"conductivity_W_per_m_K": 23, "conductivity_by_axis_W_per_m_K": {"a": 28, "b": 28, "c": 14}, "isotopically_pure_conductivity_W_per_m_K": 24, "conductivity_in_100_nm_grains_W_per_m_K": 11, "conductivity_by_axis_within_one_100_nm_grain_W_per_m_K": {"a": 14, "b": 14, "c": 4.7}, "frequency_below_which_heat_is_carried_in_100_nm_grains_cm-1": {"50%": 101, "90%": 208}, "percent_of_heat_by_the_lowest_three_branches_in_100_nm_grains": 39, "lattice_thermal_diffusivity_mm2_per_s": 8.3, "isochoric_heat_capacity_MJ_per_m3_K": 2.78, "heat_carriers": {"median_free_path_nm": 130, "median_speed_km_per_s": 2.8, "median_lifetime_ps": 40, "percent_of_heat_capacity_that_carries_half_the_heat": 1.0}, "frequency_below_which_heat_is_carried_cm-1": {"50%": 65, "90%": 163}, "percent_of_heat_by_frequency_cm-1": {"0 to 25": 9, "25 to 50": 25, "50 to 75": 25, "75 to 100": 14, "100 to 125": 10, "125 to 150": 7, "150 to 175": 3, "175 to 200": 3, "200 to 225": 2, "over 225": 4}, "percent_of_heat_by_branch": {"1": 19, "2": 21, "3": 15, "4": 7, "5": 11, "6": 6, "7 to 33": 22}, "modes_that_carry_the_most_heat": [{"branch": 3, "at": "q = (1/17, 0, 0)", "equivalent_wavevectors": 6, "frequency_cm-1": 44, "speed_km_per_s": 6.2, "lifetime_ps": 140, "percent_of_heat": 8.6}, {"branch": 2, "at": "q = (1/17, 0, 0)", "equivalent_wavevectors": 6, "frequency_cm-1": 20, "speed_km_per_s": 2.8, "lifetime_ps": 300, "percent_of_heat": 3.6}, {"branch": 5, "at": "q = (0, 1/17, 1)", "equivalent_wavevectors": 6, "frequency_cm-1": 65, "speed_km_per_s": 5.6, "lifetime_ps": 59, "percent_of_heat": 3.0}, {"branch": 1, "at": "q = (1/17, 0, 0)", "equivalent_wavevectors": 6, "frequency_cm-1": 18, "speed_km_per_s": 2.8, "lifetime_ps": 220, "percent_of_heat": 2.8}, {"branch": 5, "at": "q = (1/17, 0, 1)", "equivalent_wavevectors": 6, "frequency_cm-1": 64, "speed_km_per_s": 5.5, "lifetime_ps": 55, "percent_of_heat": 2.7}, {"branch": 5, "at": "q = (0, 0, 1)", "equivalent_wavevectors": 2, "frequency_cm-1": 52, "speed_km_per_s": 6.3, "lifetime_ps": 79, "percent_of_heat": 2.3}, {"branch": 6, "at": "q = (1/17, 1/17, 1)", "equivalent_wavevectors": 12, "frequency_cm-1": 86, "speed_km_per_s": 5.4, "lifetime_ps": 28, "percent_of_heat": 2.1}, {"branch": 1, "at": "q = (1/17, 0, 1)", "equivalent_wavevectors": 6, "frequency_cm-1": 31, "speed_km_per_s": 2.7, "lifetime_ps": 170, "percent_of_heat": 2.0}], "heat_capacity_weighted_anharmonic_linewidth_percent_of_frequency": 1.2, "cubic_forces_at_classical_thermal_displacements_percent_of_harmonic": 19, "four_phonon_percent_of_heat_carrying_phonons_scattering": 7, "tunnelling_percent_of_conductivity": 1}, "ground_state": {"method": "r²SCAN", "program": "dft", "energy_above_hull_meV_per_atom": 14, "magnetic_order": "none"}, "notes_on_the_results": {"notes": ["The conductivity would be 8% higher without four-phonon scattering, and 1% lower in the relaxation-time approximation.", "Our own correction for the longest sound waves, which phono3py's mesh samples poorly, gives 13% of the conductivity.", "By the fitted force constants, the lowest optical mode at Γ is 54 cm⁻¹, moving the atoms mostly perpendicular to c, with 46% of its kinetic energy on In, 22% on Zn (12% on Zn2), 18% on O and 14% on Ga; and the lowest mode of the waves that double the cell, at q = (0, 0, 3/2), is 30 cm⁻¹, moving the atoms mostly perpendicular to c, with 47% of its kinetic energy on Zn (23% on Zn1 and 21% on Zn2), 25% on Ga and 19% on O. Under 40 cm⁻¹ the fit can be off by tens of cm⁻¹, and can hide a weak instability.", "A separate calculation of its harmonic spectrum, by frozen waves, found no imaginary mode at its own wavevectors."]}, "run_times": {"this_property": ["Drawing of randomly displaced supercells: 2 s on 4 vCPUs (AMD EPYC).", "r²SCAN single point, 76 runs: from 9 s (33 atoms, 18 k-points) to 2.1 min (44 atoms, 15 k-points) on 4 vCPUs, summing to 42 min.", "r²SCAN single point, 56 runs: from 6 s (55 atoms, 12 k-points) to 17 s (55 atoms, 20 k-points) on 16 vCPUs, summing to 9.4 min.", "r²SCAN DFPT permittivity and Born charges with their ground state (11 atoms, 128 k-points, further k-points of its own for the field's response): 85 s on 4 vCPUs (AMD EPYC 9R45).", "phono3py and FourPhonon, phonon Boltzmann transport with three-phonon scattering and randomly sampled four-phonon processes, after a fit of force constants to given forces (11 atoms, 867 three-phonon q-points): 3.8 min on 16 vCPUs (AMD EPYC).", "Together these used 6.4 vCPU-hours."]}}